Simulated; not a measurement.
{"formula": "LuCo3", "space_group": "R-3m", "property": "relaxed structure and ground state", "method": {"name": "PBE", "program": "VASP 6.6.1", "in_general": "The crystal is relaxed with density functional theory in VASP, a plane-wave PAW code, using PBE, a GGA functional, with spin. DFT starts from a learned potential's guess (PET-MAD or PET-OMat) where that lies near the starting structure, and from the starting structure too where the guess goes far. A few collinear magnetic orders are tried wherever a moment survives, and the relaxation keeps the starting symmetry unless such an order lowers it. All this is at 0 K, for perfectly ordered crystals, without zero-point energy, spin–orbit coupling, a Hubbard U or long-range dispersion forces. VASP gives the energies, forces and stresses, and our own optimiser moves the atoms and the cell, with the stress corrected for the finite cutoff."}, "values": {"volume_Å3_per_atom": 14.1, "density_g_per_cm3": 10.36, "formation_energy_eV_per_atom": -0.212, "band_gap_eV": 0.0, "magnetic_order": "ferromagnetic", "net_spin_moment_μB_per_formula_unit": 3.7, "largest_atomic_spin_moment_μB": 1.54}, "structure": {"cell": {"a": 4.934, "c": 24.068}, "sites": [["Lu", "3a", 0, 0, 0], ["Lu", "6c", 0, 0, 0.1401], ["Co", "3b", 0, 0, 0.5], ["Co", "6c", 0, 0, 0.335], ["Co", "18h", 0.1647, 0.8353, 0.2513]], "relaxed_in": "PBE", "starting_structure": "a calculated one from the Materials Project", "before_relaxation": {"space_group": "R-3m", "cell": {"a": 4.92, "c": 24.166}, "sites": [["Lu", "3a", 0, 0, 0], ["Lu", "6c", 0, 0, 0.1397], ["Co", "3b", 0, 0, 0.5], ["Co", "6c", 0, 0, 0.3346], ["Co", "18h", 0.1652, 0.8348, 0.2514]]}}, "notes_on_the_results": {"notes": ["Relaxed LuCo₃: space group R-3m, 12 atoms in the primitive cell, 14.10 Å³ per atom, 10.36 g/cm³", "Neighbours: Lu1 has 18 Co (6 at 2.85 and 12 at 3.16 Å) and 2 Lu at 3.37 Å. Lu2 has 12 Co (6 at 2.83, 3 at 2.92 and 3 at 3.02 Å) and 4 Lu (3 at 3.12 and 1 at 3.37 Å). Co1 has 6 Co at 2.49 Å and 6 Lu at 2.92 Å [icosahedron]. Co2 has 9 Co (3 at 2.41, 3 at 2.46 and 3 at 2.85 Å) and 3 Lu at 2.85 Å. Co3 has 7 Co at 2.41 to 2.50 Å and 5 Lu (2 at 2.83, 1 at 3.02 and 2 at 3.16 Å) [icosahedron].", "Formation energy: −0.212 eV per atom, from hcp Lu (space group P6_3/mmc) and ferromagnetic hcp Co (space group P6_3/mmc).", "Magnetism: ferromagnetic, with a net moment of 3.70 μB per formula unit (μ₀M = 0.764 T). The moments within atomic spheres, whose radii are about 0.4 of each atom's shortest bond and so grow with it, are Lu1 −0.13, Lu2 −0.16, Co1 1.32, Co2 1.54, Co3 1.38 μB.", "This is the lowest state found from 12 collinear starts. On the structure relaxed from parallel spins, rougher runs with fewer k-points give the states these energies in meV per Co, by the share of pairs that are opposed: parallel, 0; none of Co2–Co3 at 2.41 Å, none of Co3–Co3 at 2.44 Å and all of Co2–Co3 at 2.46 Å, +47; none of Co2–Co3 at 2.41 Å, 2/3 of Co3–Co3 at 2.44 Å and 2/3 of Co2–Co3 at 2.46 Å (0.7 to 1.3 μB on Co), +61; all of Co2–Co3 at 2.41 Å, none of Co3–Co3 at 2.44 Å and none of Co2–Co3 at 2.46 Å (0.2 to 1.2 μB on Co), +78. With each relaxed and with the full k-points, the best other state lies 45 meV per Co higher. The list leaves out the state without moments, which lies at +95.", "Band gap (PBE): none, so it is a metal. The density of states at the Fermi level, averaged over about 0.1 eV, is 1.25 per eV per atom. Its spin polarisation is 73%, in favour of the minority spin."]}, "run_times": {"this_calculation": ["VASP, PBE single point, 11 runs (12 atoms): from 87 s (32 k-points, spin-polarised, light settings) to 77 min (196 k-points, spin-polarised, light settings) on 16 vCPUs, summing to 3.5 h.", "VASP, PBE single point, 7 runs (24 atoms, spin-polarised): from 10 min (128 k-points) to 2.1 h (98 k-points, light settings) on 32 vCPUs, summing to 5.7 h.", "The learned potential PET-OMat, finite-difference Hessian to precondition DFT's relaxation, 5 runs: from 11 s (12 atoms) to 15 s (24 atoms) on 4 vCPUs (AMD EPYC), summing to 68 s.", "VASP, PBE relaxation, 2 runs (12 atoms, spin-polarised): 6.3 min (108 k-points, 3 steps) and 15 min (256 k-points, 4 steps) on 16 vCPUs.", "VASP, PBE relaxation, 3 runs (24 atoms, spin-polarised): from 28 min (100 k-points, 4 steps) to 67 min (54 k-points, 5 steps) on 32 vCPUs (AMD EPYC), summing to 2.3 h.", "VASP, PBE single point with band energies (12 atoms, 256 k-points, bands at 98 k-points, spin-polarised): 17 min on 16 vCPUs (AMD EPYC).", "Together these used 323 vCPU-hours."]}}